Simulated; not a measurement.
{"formula": "Rb8Br3Cl4", "space_group": "C2/m", "property": "Bader charges", "method": {"name": "r²SCAN+rVV10, with Bader's analysis of the density", "program": "our DFT code", "known_error": "In our tests on over 100 crystals, our DFT code's and VASP's mean charges of an element differed by 0.01 e in the median, and by about 0.3 e at most, in perchlorates, where our DFT code's match a calculation with all the electrons."}, "notes": ["A Bader charge is not an oxidation state: in a salt it's usually smaller, and in an alloy it also counts how the atoms share the space.", "Our own script averages the atoms' charges, and gives any maximum of the density on a bond between two like atoms of a non-metal or metalloid to those atoms.", "The remaining notes are on the crystal's structure and ground state.", "r²SCAN+rVV10 can choose the wrong magnetic order, or give one to a crystal that really has none."], "caution": "The crystal's structure or ground state is in some doubt; see the notes after the results.", "values": {"mean_charges_e": {"Rb": 0.81, "Br": -0.85, "Cl": -0.87}, "mean_basin_volumes_Å3": {"Rb": 31.9, "Br": 48.3, "Cl": 42.3}, "electrons_outside_the_atoms_per_formula_unit": 0.47}, "structure": {"cell": {"a": 13.415, "b": 13.419, "c": 9.487, "beta": 134.97}, "sites": [["Rb", "4g", 0, 0.2541, 0], ["Rb", "4h", 0, 0.2531, 0.5], ["Rb", "4i", 0.2567, 0, 0.5079], ["Rb", "4i", 0.2578, 0, 0.0072], ["Br", "2a", 0, 0, 0], ["Br", "4e", 0.25, 0.25, 0], ["Cl", "2b", 0, 0.5, 0], ["Cl", "2d", 0, 0.5, 0.5], ["Cl", "4f", 0.25, 0.25, 0.5]], "relaxed_in": "r²SCAN+rVV10", "starting_structure": "a calculated one from the Alexandria database"}, "ground_state": {"method": "r²SCAN+rVV10", "program": "our DFT code", "energy_above_hull_meV_per_atom": 32, "magnetic_order": "ferromagnetic", "kind_of_order_is_decided_in_this_method": false}, "notes_on_the_results": {"notes": ["The density has maxima away from the nuclei, whose 0.47 electrons per formula unit belong to no atom.", "The basins leave out 6% of the cell, where the density is under 0.001 electrons per bohr³ or belongs to no atom.", "The remaining notes are on the crystal's structure and ground state.", "The magnetic order is undecided, since a rougher run with opposed spins, which are slight within the atomic spheres, ended near or below parallel spins and wasn't followed up.", "In r²SCAN+rVV10, a gap as narrow as this crystal's is often half the real one, or less."]}, "run_times": {"this_property": ["Our DFT code, r²SCAN+rVV10 single point with Bader charges (15 atoms, 4×4×4 k-mesh, spin-polarised): 57 s on 16 vCPUs (Intel Xeon)."]}}